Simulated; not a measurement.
{"formula": "La3RhGa3Si2", "space_group": "P-62m", "property": "electric field gradients and quadrupole couplings", "method": {"name": "r²SCAN", "program": "dft", "known_error": "In our tests on 74 crystals, 83 quadrupole couplings of various elements lay typically 10% from the measured ones, and within 25% four times in five, though small ones can be far off."}, "notes": ["The gradients are for atoms at rest. Vzz is the tensor's principal value of largest size. A coupling is the size of eQVzz/h, for the isotope's tabulated quadrupole moment Q (Stone, IAEA, INDC(NDS)-0833, 2021)."], "caution": "Some of these results are doubtful; see the notes after them.", "structure": {"cell": {"a": 7.213, "c": 4.385}, "sites": [["La", "3f", 0.4078, 0, 0], ["Rh", "1a", 0, 0, 0], ["Ga", "3g", 0.7746, 0, 0.5], ["Si", "2d", "1/3", "2/3", 0.5]], "relaxed_in": "r²SCAN", "starting_structure": "a calculated one from the Alexandria database"}, "values": {"sites": {"La": {"Vzz_1e21_V_per_m2": -4.68, "asymmetry": 0.82, "isotope": "139La", "quadrupole_coupling_size_MHz": 23.3, "highest_NQR_line_MHz": 4.63}, "Rh": {"Vzz_1e21_V_per_m2": 2.64, "asymmetry": 0.0}, "Ga": {"Vzz_1e21_V_per_m2": -8.97, "asymmetry": 0.11, "Vzz_axis": "along c", "isotope": "69Ga", "quadrupole_coupling_size_MHz": 37.1, "highest_NQR_line_MHz": 18.6}, "Si": {"Vzz_1e21_V_per_m2": -5.63, "asymmetry": 0.0}}}, "ground_state": {"method": "r²SCAN", "program": "dft", "energy_above_hull_meV_per_atom": 158, "magnetic_order": "none"}, "notes_on_the_results": {"notes": ["By Löwdin's projections, Ga's p orbital along the axis of Vzz holds 0.85 electrons, and the two across it 0.64 each on average. These counts move charge from anions to cations, so they compare only between sites with like neighbours, and to about 0.03 electron. In our tests such counts followed large changes of a gradient, but not always those of about 10%.", "At La, Rh and Si, a coarser mesh of k-points may change the gradient by up to a quarter, or by 0.04 × 10²¹ V/m² where it is small.", "Where the asymmetry is near 1, Vzz's sign and axis say little."]}, "run_times": {"this_property": ["r²SCAN single point with electric field gradients (9 atoms, 2,736 k-points): 29 s on 16 vCPUs (AMD EPYC).", "r²SCAN single point with electric field gradients (9 atoms, 1,215 k-points): 49 s on 4 vCPUs (Intel Xeon).", "r²SCAN single point (9 atoms, 539 k-points): 42 s on 4 vCPUs (Intel Xeon).", "Together these used 14 vCPU-minutes."]}}